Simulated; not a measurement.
{"material": "amorphous Si₀.₉Ho₀.₁O₁.₉₅ on Si", "family": "amorphous insulators on silicon, germanium and other cubic channels", "design": {"channel": "Si", "host": "Si", "guest": "Ho", "share": 0.1, "nitrogen": 0}, "what": "one periodic stack of amorphous Si₀.₉Ho₀.₁O₁.₉₅ and Si(001), with two interfaces", "formula": "Ho4O98Si126", "method": "A stack is periodic, with two abrupt interfaces on Si(001), and has no native oxide, interlayer, hydrogen or fixed charge. The insulator has just enough extra anions to take the electrons of the faces' cut bonds. The insulator was melted and quenched between the faces by the learned potential PET-MAD, with every mass set to 25 u, under restraints that keep the channel whole, its back bonds free of anions, the anions apart and the film unpolarised. Then r²SCAN relaxed it for up to about eight steps at one k-point, with the channel's inner planes held, and lined up the two sides by the potentials at their atoms. The insulator's edges are medians over 6 cells of the glass alone, which PET-MAD quenched and r²SCAN relaxed. They are from PBE0 with 1/ε∞ of exact exchange, in one snapshot of PET-MAD's zero-point and 300 K vibrations. The channel's edges are HSE06's at r²SCAN's lattice, with the valence edge raised as spin–orbit coupling raises r²SCAN's. The code is our DFT code, but for the channel's lattice and spin–orbit shift and the glass's ε∞, which are VASP's.", "check_against_measurements": {"summary": "This method failed its check, against internal photoemission from one group on 12 channels and photoemission from seven groups on silicon. Between channels, a change in the insulator's conduction edge over the channel's valence edge was 0.68 eV off (root mean square), where 0.5 was allowed and predicting no change gives 0.70. A change of insulator was 0.69 eV off for electrons, against 0.64, and 0.87 for holes, against 0.92. Without silica, both were about twice as far off as predicting no change. Against internal photoemission, the conduction edges of insulators other than silica lay 0.5 eV too low on silicon, on average, and 0.5 eV too high on germanium. Barriers for holes were 0.7 eV too high on average, and Al₂O₃'s and HfO₂'s on silicon 0.9 to 2.3 eV too high. Nine of the alloy channels weren't compared, SiGe among them. The channel's gap, which the barrier for electrons subtracts, is unchecked, as are the density, the permittivity and the bonds.", "properties": {}}, "known_limit": "Where our DFT code holds a lanthanide's 4f shell in the core, it uses pslibrary's PAW files with an added f projector. That projector was set by agreement with VASP, so a repeat in VASP isn't wholly independent.", "caveats": ["The potential feels no long-range field, and it sets where the ions near the interface end up, and so the interface's dipole. Melting eight pairs again in r²SCAN moved their mean barriers by up to 0.7 eV, and the standard errors leave that out.", "A stack has a gap if r²SCAN gives it over 0.3 eV at its one k-point. The others are averaged in, and the mean is unsound if they are the majority.", "The learned potential treated Ho as Y. DFT has Ho with its 4f shell in the core, so the edges leave out any 4f levels.", "By our own rule, a cell is partly crystallised if its cations' strongest Bragg peak is over half a perfect crystal's. Glassy ones have 0.15 to 0.4 of it, and some lie between.", "The hybrid's gaps of these glasses can miss those of real films by about 2 eV either way. Silica's is 9.9 eV against a measured 8.9 (Afanas'ev and Stesmans, 2000)."], "against_photoemission": "This very pair wasn't compared. In the check's SiO₂ on Si, the insulator's conduction edge over the channel's valence edge is 0.11 eV below the median of 3 series of measurements (whose values span 0.2 eV), and the barrier for holes is 1.13 eV above the median of 5 series of measurements (whose values span 0.5 eV). This design may miss by another amount.", "this_stack": {"electron_barrier_ev": 4.062, "hole_barrier_ev": 3.52, "r2scan_gap_at_one_k_point_ev": 0.032}, "mean_of_all_stacks": {"electron_barrier_ev": 2.979, "hole_barrier_ev": 4.605, "percent_with_a_gap": 50.0}, "partly_crystallised": false, "strongest_bragg_peak_of_the_cations": 0.2, "mean_atom_of_the_channel_faces": {"bonds_to_insulator_anions": 1.875, "bonds_to_insulator_cations": 0.0, "bonds_along_the_face": 0.125, "share_with_under_four_bonds": 0.062}, "largest_force_left_ev_angstrom": 0.071, "quench_ps": 13.8, "structure_from_learned_potential": {"lattice_angstrom": [[10.88, 0.0, 0.0], [0.0, 10.88, 0.0], [0.0, 0.0, 32.545]], "sites_fractional": [["Si", 0.9968, 0.9821, 0.4109], ["Si", 0.2702, 0.2736, 0.4185], ["Si", 0.0137, 0.5198, 0.4127], ["Si", 0.2276, 0.7229, 0.4114], ["Si", 0.4166, 0.9446, 0.4267], ["Si", 0.8266, 0.2911, 0.4242], ["Si", 0.4871, 0.4692, 0.4153], ["Si", 0.7595, 0.82, 0.4304], ["Si", 0.1315, 0.3805, 0.3747], ["Si", 0.364, 0.1136, 0.3802], ["Si", 0.1203, 0.861, 0.37], ["Si", 0.3789, 0.6151, 0.3753], ["Si", 0.6429, 0.3628, 0.3813], ["Si", 0.8875, 0.1356, 0.3761], ["Si", 0.6042, 0.8854, 0.3845], ["Si", 0.8604, 0.6419, 0.383], ["Si", 0.0067, 0.2547, 0.333], ["Si", 0.2464, 0.9978, 0.3336], ["Si", 0.9869, 0.7416, 0.3331], ["Si", 0.2536, 0.5003, 0.3322], ["Si", 0.5042, 0.2409, 0.3383], ["Si", 0.7446, 0.0058, 0.3382], ["Si", 0.5029, 0.7513, 0.3366], ["Si", 0.7495, 0.5025, 0.3377], ["Si", 0.125, 0.125, 0.2925], ["Si", 0.375, 0.375, 0.2925], ["Si", 0.125, 0.625, 0.2925], ["Si", 0.375, 0.875, 0.2925], ["Si", 0.625, 0.125, 0.2925], ["Si", 0.875, 0.375, 0.2925], ["Si", 0.625, 0.625, 0.2925], ["Si", 0.875, 0.875, 0.2925], ["Si", 0.0, 0.0, 0.2507], ["Si", 0.25, 0.25, 0.2507], ["Si", 0.0, 0.5, 0.2507], ["Si", 0.25, 0.75, 0.2507], ["Si", 0.5, 0.0, 0.2507], ["Si", 0.75, 0.25, 0.2507], ["Si", 0.5, 0.5, 0.2507], ["Si", 0.75, 0.75, 0.2507], ["Si", 0.125, 0.375, 0.2089], ["Si", 0.375, 0.125, 0.2089], ["Si", 0.125, 0.875, 0.2089], ["Si", 0.375, 0.625, 0.2089], ["Si", 0.625, 0.375, 0.2089], ["Si", 0.875, 0.125, 0.2089], ["Si", 0.625, 0.875, 0.2089], ["Si", 0.875, 0.625, 0.2089], ["Si", 0.0, 0.25, 0.1671], ["Si", 0.25, 0.0, 0.1671], ["Si", 0.0, 0.75, 0.1671], ["Si", 0.25, 0.5, 0.1671], ["Si", 0.5, 0.25, 0.1671], ["Si", 0.75, 0.0, 0.1671], ["Si", 0.5, 0.75, 0.1671], ["Si", 0.75, 0.5, 0.1671], ["Si", 0.125, 0.125, 0.1254], ["Si", 0.375, 0.375, 0.1254], ["Si", 0.125, 0.625, 0.1254], ["Si", 0.375, 0.875, 0.1254], ["Si", 0.625, 0.125, 0.1254], ["Si", 0.875, 0.375, 0.1254], ["Si", 0.625, 0.625, 0.1254], ["Si", 0.875, 0.875, 0.1254], ["Si", 0.0051, 0.9952, 0.0832], ["Si", 0.2526, 0.2436, 0.0868], ["Si", 0.0035, 0.5005, 0.0829], ["Si", 0.2479, 0.7472, 0.0838], ["Si", 0.505, 0.9982, 0.0855], ["Si", 0.7487, 0.2498, 0.083], ["Si", 0.5074, 0.4995, 0.0825], ["Si", 0.7516, 0.7448, 0.0811], ["Si", 0.1342, 0.3686, 0.0461], ["Si", 0.3755, 0.1186, 0.0461], ["Si", 0.1301, 0.87, 0.0394], ["Si", 0.3726, 0.6222, 0.0434], ["Si", 0.6337, 0.3778, 0.038], ["Si", 0.8726, 0.1172, 0.0439], ["Si", 0.6215, 0.8756, 0.0417], ["Si", 0.8846, 0.6232, 0.0375], ["Si", 0.0035, 0.2455, 0.0069], ["Si", 0.3022, 0.9543, 0.0036], ["Si", 0.9765, 0.7799, 0.9957], ["Si", 0.2646, 0.4783, 0.0013], ["Si", 0.4705, 0.269, 0.0057], ["Si", 0.7593, 0.9872, 0.9989], ["Si", 0.4639, 0.7791, 0.004], ["Si", 0.8044, 0.4617, 0.9964], ["O", 0.2048, 0.1691, 0.9025], ["Si", 0.6441, 0.2408, 0.6774], ["O", 0.2658, 0.2918, 0.7326], ["O", 0.5133, 0.8575, 0.6202], ["O", 0.4124, 0.4816, 0.6022], ["O", 0.8423, 0.0216, 0.5205], ["Si", 0.7721, 0.9969, 0.6574], ["Si", 0.5528, 0.1975, 0.5282], ["O", 0.5038, 0.5277, 0.8372], ["O", 0.5336, 0.7146, 0.965], ["O", 0.6371, 0.6946, 0.8918], ["O", 0.7026, 0.1291, 0.6477], ["O", 0.4061, 0.9042, 0.5478], ["O", 0.5544, 0.5214, 0.4571], ["O", 0.6969, 0.282, 0.9376], ["O", 0.7912, 0.499, 0.9488], ["Si", 0.7077, 0.9543, 0.5151], ["O", 0.061, 0.7927, 0.8678], ["O", 0.3698, 0.3717, 0.9911], ["Si", 0.9083, 0.5323, 0.6083], ["O", 0.0443, 0.7808, 0.5839], ["Si", 0.2752, 0.8422, 0.7741], ["O", 0.8432, 0.9402, 0.8244], ["O", 0.6487, 0.8761, 0.553], ["Si", 0.9974, 0.8487, 0.9081], ["O", 0.4632, 0.7685, 0.8416], ["O", 0.247, 0.7025, 0.7009], ["O", 0.311, 0.1944, 0.8289], ["O", 0.9723, 0.4835, 0.6496], ["O", 0.8545, 0.6704, 0.6167], ["O", 0.7981, 0.4401, 0.5949], ["O", 0.0565, 0.9817, 0.9188], ["O", 0.2745, 0.6002, 0.8376], ["O", 0.0716, 0.1691, 0.9704], ["O", 0.8769, 0.0298, 0.6912], ["Si", 0.5155, 0.8311, 0.5718], ["O", 0.2362, 0.1098, 0.6849], ["Si", 0.5521, 0.4476, 0.5003], ["O", 0.2951, 0.9572, 0.8063], ["O", 0.1532, 0.7695, 0.7921], ["O", 0.431, 0.4927, 0.5241], ["Si", 0.8184, 0.8181, 0.7953], ["O", 0.6385, 0.9205, 0.8648], ["Si", 0.245, 0.4413, 0.7455], ["O", 0.1508, 0.4885, 0.7102], ["Si", 0.286, 0.9706, 0.6883], ["O", 0.2176, 0.2239, 0.4626], ["O", 0.0803, 0.186, 0.8313], ["O", 0.3116, 0.3267, 0.6527], ["Si", 0.1772, 0.4897, 0.8336], ["O", 0.8158, 0.2087, 0.4661], ["O", 0.4193, 0.1435, 0.54], ["O", 0.99, 0.0675, 0.7638], ["O", 0.3206, 0.8274, 0.435], ["O", 0.7595, 0.0953, 0.7606], ["Si", 0.4274, 0.4246, 0.6484], ["O", 0.5715, 0.1781, 0.7164], ["O", 0.8336, 0.871, 0.7496], ["Si", 0.5371, 0.6315, 0.9232], ["Si", 0.3856, 0.6512, 0.7157], ["Si", 0.0554, 0.7147, 0.8249], ["O", 0.7365, 0.4154, 0.8703], ["O", 0.6688, 0.9076, 0.6775], ["O", 0.259, 0.0139, 0.96], ["Si", 0.6083, 0.1236, 0.7614], ["O", 0.1894, 0.3815, 0.8673], ["O", 0.9217, 0.408, 0.4352], ["Si", 0.6089, 0.7777, 0.8512], ["Si", 0.1975, 0.2351, 0.8579], ["O", 0.8869, 0.8974, 0.4301], ["Si", 0.6176, 0.1554, 0.9348], ["Si", 0.7948, 0.3968, 0.7387], ["Si", 0.1383, 0.1147, 0.4838], ["O", 0.8516, 0.8735, 0.9011], ["O", 0.4871, 0.6869, 0.5657], ["O", 0.43, 0.0006, 0.4728], ["Ho", 0.1911, 0.1118, 0.7763], ["O", 0.6193, 0.2687, 0.5667], ["Si", 0.0282, 0.4265, 0.6907], ["O", 0.0788, 0.2872, 0.6805], ["Si", 0.8786, 0.165, 0.5094], ["Si", 0.4104, 0.6278, 0.8526], ["Si", 0.7356, 0.3626, 0.5581], ["Si", 0.3696, 0.0174, 0.5186], ["Si", 0.1275, 0.6512, 0.5821], ["O", 0.4024, 0.6365, 0.903], ["O", 0.8024, 0.1108, 0.8749], ["O", 0.2496, 0.6235, 0.5545], ["O", 0.182, 0.4197, 0.7898], ["Si", 0.1699, 0.7507, 0.6625], ["O", 0.0223, 0.5455, 0.5754], ["O", 0.0832, 0.0275, 0.4486], ["O", 0.6269, 0.0794, 0.5109], ["O", 0.8211, 0.3265, 0.7829], ["O", 0.9046, 0.3512, 0.9949], ["O", 0.0542, 0.5697, 0.837], ["O", 0.5863, 0.2181, 0.8002], ["O", 0.0155, 0.7597, 0.9481], ["O", 0.9224, 0.7202, 0.8039], ["Ho", 0.883, 0.1716, 0.8161], ["O", 0.8407, 0.2691, 0.5423], ["O", 0.2275, 0.8867, 0.6527], ["O", 0.1815, 0.5475, 0.9707], ["O", 0.357, 0.534, 0.7503], ["O", 0.0264, 0.1723, 0.5093], ["O", 0.4329, 0.967, 0.6862], ["O", 0.5442, 0.1258, 0.8944], ["O", 0.6931, 0.7523, 0.8111], ["O", 0.5351, 0.0057, 0.7763], ["O", 0.8663, 0.8832, 0.9926], ["O", 0.1233, 0.6216, 0.4323], ["O", 0.021, 0.7781, 0.6643], ["Si", 0.2249, 0.2565, 0.6842], ["O", 0.7594, 0.3115, 0.6984], ["O", 0.7043, 0.0454, 0.9568], ["Si", 0.3909, 0.573, 0.5636], ["O", 0.2308, 0.9354, 0.7344], ["O", 0.5718, 0.4889, 0.9302], ["Si", 0.7013, 0.4193, 0.917], ["O", 0.5127, 0.1746, 0.9708], ["O", 0.5507, 0.3355, 0.654], ["O", 0.2229, 0.0325, 0.5139], ["O", 0.1897, 0.6476, 0.6274], ["O", 0.6809, 0.4643, 0.5257], ["O", 0.9303, 0.4461, 0.7265], ["Si", 0.5283, 0.8611, 0.67], ["Ho", 0.6405, 0.4155, 0.8112], ["Ho", 0.4683, 0.0634, 0.836], ["O", 0.7079, 0.8554, 0.4768], ["O", 0.6881, 0.4891, 0.7512], ["O", 0.5421, 0.2997, 0.4921], ["Si", 0.1464, 0.0845, 0.9372], ["O", 0.3773, 0.3738, 0.4294], ["O", 0.3816, 0.7537, 0.7587], ["Si", 0.9399, 0.7938, 0.6217], ["Si", 0.8711, 0.0131, 0.7398], ["Si", 0.7823, 0.9681, 0.8702], ["O", 0.8524, 0.9168, 0.6231], ["O", 0.4973, 0.7361, 0.6933], ["O", 0.4164, 0.534, 0.6802]]}, "structure_after_r2scan": {"lattice_angstrom": [[10.88, 0.0, 0.0], [0.0, 10.88, 0.0], [0.0, 0.0, 32.545]], "sites_fractional": [["Si", 0.9982, 0.9837, 0.4091], ["Si", 0.2681, 0.2758, 0.417], ["Si", 0.0119, 0.5206, 0.4107], ["Si", 0.2267, 0.724, 0.4091], ["Si", 0.4151, 0.947, 0.4249], ["Si", 0.8237, 0.2925, 0.4221], ["Si", 0.4856, 0.4714, 0.4139], ["Si", 0.7603, 0.8246, 0.4282], ["Si", 0.1299, 0.3808, 0.3734], ["Si", 0.3623, 0.1151, 0.3794], ["Si", 0.1191, 0.8622, 0.3681], ["Si", 0.3794, 0.6164, 0.3739], ["Si", 0.642, 0.3648, 0.3805], ["Si", 0.8864, 0.1364, 0.375], ["Si", 0.6025, 0.8863, 0.3834], ["Si", 0.858, 0.6441, 0.3822], ["Si", 0.0064, 0.2545, 0.3323], ["Si", 0.2469, 0.9983, 0.333], ["Si", 0.9858, 0.7409, 0.3326], ["Si", 0.2534, 0.5003, 0.3318], ["Si", 0.504, 0.2414, 0.3381], ["Si", 0.7443, 0.0058, 0.3379], ["Si", 0.5028, 0.7516, 0.3358], ["Si", 0.7497, 0.5033, 0.3373], ["Si", 0.125, 0.125, 0.2925], ["Si", 0.375, 0.375, 0.2925], ["Si", 0.125, 0.625, 0.2925], ["Si", 0.375, 0.875, 0.2925], ["Si", 0.625, 0.125, 0.2925], ["Si", 0.875, 0.375, 0.2925], ["Si", 0.625, 0.625, 0.2925], ["Si", 0.875, 0.875, 0.2925], ["Si", 0.0, 0.0, 0.2507], ["Si", 0.25, 0.25, 0.2507], ["Si", 0.0, 0.5, 0.2507], ["Si", 0.25, 0.75, 0.2507], ["Si", 0.5, 0.0, 0.2507], ["Si", 0.75, 0.25, 0.2507], ["Si", 0.5, 0.5, 0.2507], ["Si", 0.75, 0.75, 0.2507], ["Si", 0.125, 0.375, 0.2089], ["Si", 0.375, 0.125, 0.2089], ["Si", 0.125, 0.875, 0.2089], ["Si", 0.375, 0.625, 0.2089], ["Si", 0.625, 0.375, 0.2089], ["Si", 0.875, 0.125, 0.2089], ["Si", 0.625, 0.875, 0.2089], ["Si", 0.875, 0.625, 0.2089], ["Si", 0.0, 0.25, 0.1671], ["Si", 0.25, 0.0, 0.1671], ["Si", 0.0, 0.75, 0.1671], ["Si", 0.25, 0.5, 0.1671], ["Si", 0.5, 0.25, 0.1671], ["Si", 0.75, 0.0, 0.1671], ["Si", 0.5, 0.75, 0.1671], ["Si", 0.75, 0.5, 0.1671], ["Si", 0.125, 0.125, 0.1254], ["Si", 0.375, 0.375, 0.1254], ["Si", 0.125, 0.625, 0.1254], ["Si", 0.375, 0.875, 0.1254], ["Si", 0.625, 0.125, 0.1254], ["Si", 0.875, 0.375, 0.1254], ["Si", 0.625, 0.625, 0.1254], ["Si", 0.875, 0.875, 0.1254], ["Si", 0.003, 0.9977, 0.0827], ["Si", 0.2513, 0.2458, 0.0863], ["Si", 0.0006, 0.5048, 0.0829], ["Si", 0.2446, 0.7491, 0.0836], ["Si", 0.5033, 0.0003, 0.0852], ["Si", 0.7483, 0.2507, 0.0827], ["Si", 0.5071, 0.4991, 0.0822], ["Si", 0.7494, 0.7477, 0.0807], ["Si", 0.1303, 0.372, 0.0468], ["Si", 0.3724, 0.1192, 0.0455], ["Si", 0.1271, 0.8732, 0.0385], ["Si", 0.3753, 0.6279, 0.0443], ["Si", 0.633, 0.3782, 0.0373], ["Si", 0.8733, 0.1218, 0.0426], ["Si", 0.6195, 0.8787, 0.0405], ["Si", 0.8818, 0.6271, 0.0365], ["Si", 0.0026, 0.2531, 0.0053], ["Si", 0.2978, 0.9579, 0.0027], ["Si", 0.9724, 0.7854, 0.9944], ["Si", 0.2657, 0.4821, 0.0025], ["Si", 0.4677, 0.2708, 0.0052], ["Si", 0.7569, 0.993, 0.998], ["Si", 0.4593, 0.7851, 0.0028], ["Si", 0.8021, 0.4652, 0.9958], ["O", 0.2041, 0.17, 0.8999], ["Si", 0.6415, 0.2429, 0.6769], ["O", 0.2542, 0.2983, 0.7329], ["O", 0.51, 0.8592, 0.6185], ["O", 0.4104, 0.4848, 0.6019], ["O", 0.8379, 0.0246, 0.5185], ["Si", 0.7694, 0.0008, 0.656], ["Si", 0.549, 0.2005, 0.5261], ["O", 0.5057, 0.5304, 0.8343], ["O", 0.522, 0.7216, 0.9624], ["O", 0.631, 0.7016, 0.8902], ["O", 0.6997, 0.133, 0.6462], ["O", 0.402, 0.9065, 0.5465], ["O", 0.5488, 0.5246, 0.456], ["O", 0.6909, 0.289, 0.9366], ["O", 0.7836, 0.5071, 0.9487], ["Si", 0.7034, 0.9576, 0.5134], ["O", 0.06, 0.8133, 0.8667], ["O", 0.3673, 0.375, 0.991], ["Si", 0.9036, 0.5373, 0.6068], ["O", 0.041, 0.7843, 0.5823], ["Si", 0.2773, 0.8482, 0.7739], ["O", 0.8393, 0.9474, 0.8227], ["O", 0.6434, 0.878, 0.5505], ["Si", 0.9928, 0.8598, 0.908], ["O", 0.4617, 0.7699, 0.8378], ["O", 0.2433, 0.7072, 0.6997], ["O", 0.309, 0.2017, 0.8263], ["O", 0.965, 0.4871, 0.6481], ["O", 0.8497, 0.6756, 0.6141], ["O", 0.7945, 0.445, 0.5924], ["O", 0.0469, 0.9935, 0.9203], ["O", 0.2773, 0.5983, 0.8324], ["O", 0.0772, 0.1832, 0.9689], ["O", 0.8747, 0.0327, 0.6896], ["Si", 0.5115, 0.8329, 0.5705], ["O", 0.2336, 0.1158, 0.6848], ["Si", 0.5473, 0.4497, 0.4992], ["O", 0.2986, 0.9654, 0.8048], ["O", 0.1563, 0.7768, 0.7925], ["O", 0.427, 0.4932, 0.5235], ["Si", 0.8179, 0.8235, 0.7941], ["O", 0.634, 0.9265, 0.8622], ["Si", 0.2327, 0.4493, 0.7447], ["O", 0.1452, 0.4937, 0.7071], ["Si", 0.2824, 0.9759, 0.6876], ["O", 0.2163, 0.2283, 0.4612], ["O", 0.0795, 0.189, 0.8289], ["O", 0.3101, 0.3308, 0.6531], ["Si", 0.1704, 0.4976, 0.8327], ["O", 0.8103, 0.2114, 0.4641], ["O", 0.4158, 0.1464, 0.5377], ["O", 0.9904, 0.07, 0.7619], ["O", 0.3192, 0.829, 0.4318], ["O", 0.7594, 0.1, 0.7588], ["Si", 0.4261, 0.4281, 0.6485], ["O", 0.569, 0.1777, 0.7152], ["O", 0.8312, 0.8747, 0.748], ["Si", 0.5298, 0.6375, 0.9211], ["Si", 0.3816, 0.6556, 0.7151], ["Si", 0.0562, 0.7278, 0.8256], ["O", 0.7351, 0.4228, 0.87], ["O", 0.6655, 0.911, 0.6753], ["O", 0.2566, 0.0164, 0.9585], ["Si", 0.608, 0.1247, 0.7604], ["O", 0.1842, 0.3858, 0.865], ["O", 0.9199, 0.409, 0.4323], ["Si", 0.6058, 0.7829, 0.8491], ["Si", 0.1954, 0.2394, 0.8561], ["O", 0.8893, 0.8993, 0.4288], ["Si", 0.6129, 0.1619, 0.9338], ["Si", 0.7923, 0.3971, 0.7386], ["Si", 0.137, 0.1177, 0.4818], ["O", 0.8469, 0.8804, 0.8995], ["O", 0.4836, 0.689, 0.5633], ["O", 0.4251, 0.001, 0.4713], ["Ho", 0.1902, 0.1155, 0.7753], ["O", 0.6162, 0.2717, 0.5643], ["Si", 0.022, 0.4297, 0.6889], ["O", 0.0744, 0.2917, 0.6778], ["Si", 0.8739, 0.1679, 0.5075], ["Si", 0.4104, 0.6291, 0.8491], ["Si", 0.7326, 0.3658, 0.5562], ["Si", 0.3658, 0.0192, 0.5174], ["Si", 0.1244, 0.6547, 0.5814], ["O", 0.3972, 0.6395, 0.8992], ["O", 0.7991, 0.1173, 0.8724], ["O", 0.2461, 0.6248, 0.5536], ["O", 0.1606, 0.4339, 0.7877], ["Si", 0.1655, 0.7561, 0.6619], ["O", 0.0192, 0.5489, 0.5743], ["O", 0.0898, 0.0308, 0.4449], ["O", 0.6228, 0.0826, 0.5082], ["O", 0.8212, 0.3259, 0.7822], ["O", 0.9047, 0.3568, 0.9909], ["O", 0.0547, 0.5851, 0.8408], ["O", 0.5823, 0.2209, 0.7984], ["O", 0.0129, 0.766, 0.9466], ["O", 0.9266, 0.7303, 0.8024], ["Ho", 0.8843, 0.1713, 0.8146], ["O", 0.8379, 0.2726, 0.54], ["O", 0.2208, 0.8931, 0.652], ["O", 0.1867, 0.5575, 0.972], ["O", 0.3478, 0.5376, 0.7486], ["O", 0.0213, 0.1745, 0.5051], ["O", 0.429, 0.9722, 0.6834], ["O", 0.5442, 0.1318, 0.8924], ["O", 0.6938, 0.7562, 0.81], ["O", 0.5376, 0.0058, 0.7757], ["O", 0.8614, 0.8875, 0.9897], ["O", 0.1219, 0.6229, 0.429], ["O", 0.0161, 0.7807, 0.6626], ["Si", 0.2199, 0.2624, 0.6841], ["O", 0.7568, 0.3129, 0.6978], ["O", 0.7002, 0.0526, 0.9561], ["Si", 0.3875, 0.5746, 0.5632], ["O", 0.2307, 0.94, 0.7338], ["O", 0.5654, 0.4954, 0.9282], ["Si", 0.6962, 0.4266, 0.9166], ["O", 0.5045, 0.1809, 0.9683], ["O", 0.5492, 0.3385, 0.653], ["O", 0.219, 0.0351, 0.5123], ["O", 0.1873, 0.6541, 0.6264], ["O", 0.6785, 0.4657, 0.523], ["O", 0.926, 0.4483, 0.7252], ["Si", 0.5247, 0.8651, 0.6686], ["Ho", 0.6416, 0.4142, 0.8114], ["Ho", 0.4677, 0.0719, 0.8342], ["O", 0.706, 0.8608, 0.4742], ["O", 0.685, 0.4879, 0.7515], ["O", 0.5373, 0.3022, 0.4897], ["Si", 0.1454, 0.0916, 0.9366], ["O", 0.3744, 0.3771, 0.4268], ["O", 0.3805, 0.7579, 0.7572], ["Si", 0.9361, 0.798, 0.6201], ["Si", 0.8701, 0.0165, 0.7384], ["Si", 0.7774, 0.9745, 0.8686], ["O", 0.8488, 0.9213, 0.6211], ["O", 0.4925, 0.7407, 0.6916], ["O", 0.4165, 0.5388, 0.6796]]}, "definitions": "The barrier for holes is the channel's valence edge less the insulator's, and that for electrons is the insulator's conduction edge less the channel's. By our own rule, the glass's valence edge passes over one filled level for every 20 anions, which in oxides usually puts it 0.2 to 0.7 eV under the highest, and with nitrogen can put it further. Its conduction edge passes over up to as many empty levels that are spread over fewer than ten atoms.", "run_times": ["r²SCAN and HSE06 on the channel's crystal in our DFT code (8 atoms): 26 s on 16 vCPUs (Intel Xeon).", "melt, quench and vibrations of the glass with PET-MAD, 6 runs (115 atoms): 1,109 to 2,383 s each on 4 vCPUs (AMD EPYC, Intel Xeon).", "r²SCAN relaxation of the glass in our DFT code, 6 runs (115 atoms): 134 to 605 s each on 16 vCPUs (AMD EPYC, Intel Xeon).", "levels of the glass in our DFT code, once with HSE06 and twice with dielectric-dependent PBE0, 6 runs (115 atoms): 195 to 886 s each on 16 vCPUs (AMD EPYC, Intel Xeon).", "melt and quench of the insulator on the channel with PET-MAD, 10 runs (228 atoms): 553 to 1,497 s each on 16 vCPUs (AMD EPYC, Intel Xeon).", "r²SCAN relaxation of the stack in our DFT code, 10 runs (228 atoms): 93 to 312 s each on 16 vCPUs (AMD EPYC, Intel Xeon)."]}